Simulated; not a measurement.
{"material": "amorphous Si₀.₆Sc₀.₄O₁.₈ on Si₃Ge", "family": "amorphous insulators on silicon, germanium and other cubic channels", "design": {"channel": "Si3Ge", "host": "Si", "guest": "Sc", "share": 0.4, "nitrogen": 0}, "what": "one periodic stack of amorphous Si₀.₆Sc₀.₄O₁.₈ and Si₃Ge(001), with two interfaces", "formula": "Sc18Ge24O97Si91", "method": "A stack is periodic, with two abrupt interfaces on Si₃Ge(001), and has no native oxide, interlayer, hydrogen or fixed charge. The insulator has just enough extra anions to take the electrons of the faces' cut bonds. The channel is an unstrained, ordered cell of eight atoms, and not a random alloy. The insulator was melted and quenched between the faces by the learned potential PET-MAD, with every mass set to 25 u, under restraints that keep the channel whole, its back bonds free of anions, the anions apart and the film unpolarised. Then r²SCAN relaxed it for up to about eight steps at one k-point, with the channel's inner planes held, and lined up the two sides by the potentials at their atoms. The insulator's edges are medians over 6 cells of the glass alone, which PET-MAD quenched and r²SCAN relaxed. They are from PBE0 with 1/ε∞ of exact exchange, in one snapshot of PET-MAD's zero-point and 300 K vibrations. The channel's edges are HSE06's at r²SCAN's lattice, with the valence edge raised as spin–orbit coupling raises r²SCAN's. The code is our DFT code, but for the channel's lattice and spin–orbit shift and the glass's ε∞, which are VASP's.", "check_against_measurements": {"summary": "This method failed its check, against internal photoemission from one group on 12 channels and photoemission from seven groups on silicon. Between channels, a change in the insulator's conduction edge over the channel's valence edge was 0.68 eV off (root mean square), where 0.5 was allowed and predicting no change gives 0.70. A change of insulator was 0.69 eV off for electrons, against 0.64, and 0.87 for holes, against 0.92. Without silica, both were about twice as far off as predicting no change. Against internal photoemission, the conduction edges of insulators other than silica lay 0.5 eV too low on silicon, on average, and 0.5 eV too high on germanium. Barriers for holes were 0.7 eV too high on average, and Al₂O₃'s and HfO₂'s on silicon 0.9 to 2.3 eV too high. Nine of the alloy channels weren't compared, SiGe among them. The channel's gap, which the barrier for electrons subtracts, is unchecked, as are the density, the permittivity and the bonds.", "properties": {}}, "caveats": ["The potential feels no long-range field, and it sets where the ions near the interface end up, and so the interface's dipole. Melting eight pairs again in r²SCAN moved their mean barriers by up to 0.7 eV, and the standard errors leave that out.", "A stack has a gap if r²SCAN gives it over 0.3 eV at its one k-point. The others are averaged in, and the mean is unsound if they are the majority.", "By our own rule, a cell is partly crystallised if its cations' strongest Bragg peak is over half a perfect crystal's. Glassy ones have 0.15 to 0.4 of it, and some lie between.", "The hybrid's gaps of these glasses can miss those of real films by about 2 eV either way. Silica's is 9.9 eV against a measured 8.9 (Afanas'ev and Stesmans, 2000)."], "against_photoemission": "This very pair wasn't compared. In the check's Si₀.₆Hf₀.₄O₂ on Si, the insulator's conduction edge over the channel's valence edge is 0.28 eV above one group's measured value, and the barrier for holes is 1.22 eV above one group's measured value. In the check's SiO₂ on Si, the insulator's conduction edge over the channel's valence edge is 0.11 eV below the median of 3 series of measurements (whose values span 0.2 eV), and the barrier for holes is 1.13 eV above the median of 5 series of measurements (whose values span 0.5 eV). This design may miss by another amount.", "this_stack": {"electron_barrier_ev": 2.57, "hole_barrier_ev": 4.368, "r2scan_gap_at_one_k_point_ev": 0.06}, "mean_of_all_stacks": {"electron_barrier_ev": 2.685, "hole_barrier_ev": 4.253, "percent_with_a_gap": 60.0}, "partly_crystallised": false, "strongest_bragg_peak_of_the_cations": 0.287, "mean_atom_of_the_channel_faces": {"bonds_to_insulator_anions": 1.875, "bonds_to_insulator_cations": 0.0, "bonds_along_the_face": 0.125, "share_with_under_four_bonds": 0.0}, "largest_force_left_ev_angstrom": 0.121, "quench_ps": 13.8, "structure_from_learned_potential": {"lattice_angstrom": [[10.99, 0.0, 0.0], [0.0, 10.99, 0.0], [0.0, 0.0, 31.706]], "sites_fractional": [["Si", 0.0324, 0.0288, 0.4424], ["Si", 0.2307, 0.2381, 0.436], ["Si", 0.0026, 0.4741, 0.4396], ["Si", 0.2978, 0.7922, 0.4369], ["Si", 0.4941, 0.9899, 0.4236], ["Si", 0.6975, 0.1849, 0.4398], ["Si", 0.5228, 0.5314, 0.4344], ["Si", 0.7373, 0.7205, 0.4375], ["Ge", 0.1218, 0.3678, 0.3898], ["Si", 0.3696, 0.1303, 0.3894], ["Ge", 0.1288, 0.8781, 0.3961], ["Si", 0.3837, 0.6377, 0.391], ["Ge", 0.6196, 0.3621, 0.3974], ["Si", 0.8732, 0.1186, 0.397], ["Ge", 0.6324, 0.8597, 0.3893], ["Si", 0.8769, 0.6094, 0.3953], ["Si", 0.9914, 0.2442, 0.3482], ["Ge", 0.2466, 0.9999, 0.3467], ["Si", 0.9997, 0.7457, 0.3513], ["Ge", 0.2522, 0.5036, 0.3488], ["Si", 0.4976, 0.2515, 0.3474], ["Ge", 0.7551, 0.9981, 0.3479], ["Si", 0.5016, 0.7497, 0.3445], ["Ge", 0.7486, 0.4922, 0.3494], ["Si", 0.1236, 0.1264, 0.3033], ["Si", 0.3764, 0.3736, 0.3033], ["Si", 0.1236, 0.6264, 0.3033], ["Si", 0.3764, 0.8736, 0.3033], ["Si", 0.6236, 0.1264, 0.3033], ["Si", 0.8764, 0.3736, 0.3033], ["Si", 0.6236, 0.6264, 0.3033], ["Si", 0.8764, 0.8736, 0.3033], ["Si", 0.9986, 0.0014, 0.2609], ["Si", 0.2514, 0.2486, 0.2609], ["Si", 0.9986, 0.5014, 0.2609], ["Si", 0.2514, 0.7486, 0.2609], ["Si", 0.4986, 0.0014, 0.2609], ["Si", 0.7514, 0.2486, 0.2609], ["Si", 0.4986, 0.5014, 0.2609], ["Si", 0.7514, 0.7486, 0.2609], ["Ge", 0.1236, 0.3736, 0.2176], ["Si", 0.3764, 0.1264, 0.2176], ["Ge", 0.1236, 0.8736, 0.2176], ["Si", 0.3764, 0.6264, 0.2176], ["Ge", 0.6236, 0.3736, 0.2176], ["Si", 0.8764, 0.1264, 0.2176], ["Ge", 0.6236, 0.8736, 0.2176], ["Si", 0.8764, 0.6264, 0.2176], ["Si", 0.9986, 0.2486, 0.1733], ["Ge", 0.2514, 0.0014, 0.1733], ["Si", 0.9986, 0.7486, 0.1733], ["Ge", 0.2514, 0.5014, 0.1733], ["Si", 0.4986, 0.2486, 0.1733], ["Ge", 0.7514, 0.0014, 0.1733], ["Si", 0.4986, 0.7486, 0.1733], ["Ge", 0.7514, 0.5014, 0.1733], ["Si", 0.1236, 0.1264, 0.13], ["Si", 0.3764, 0.3736, 0.13], ["Si", 0.1236, 0.6264, 0.13], ["Si", 0.3764, 0.8736, 0.13], ["Si", 0.6236, 0.1264, 0.13], ["Si", 0.8764, 0.3736, 0.13], ["Si", 0.6236, 0.6264, 0.13], ["Si", 0.8764, 0.8736, 0.13], ["Si", 0.0032, 0.9923, 0.0884], ["Si", 0.2491, 0.2562, 0.0899], ["Si", 0.0036, 0.4966, 0.0858], ["Si", 0.2556, 0.7477, 0.0861], ["Si", 0.4981, 0.9987, 0.0899], ["Si", 0.7566, 0.2474, 0.0892], ["Si", 0.4953, 0.5052, 0.0875], ["Si", 0.7578, 0.7463, 0.0873], ["Ge", 0.1335, 0.3721, 0.0402], ["Si", 0.3763, 0.1322, 0.0516], ["Ge", 0.1283, 0.8703, 0.0423], ["Si", 0.3863, 0.6351, 0.0401], ["Ge", 0.625, 0.3733, 0.0502], ["Si", 0.8859, 0.1243, 0.0477], ["Ge", 0.6219, 0.8708, 0.0484], ["Si", 0.8897, 0.6286, 0.0429], ["Si", 0.0374, 0.2061, 0.0033], ["Ge", 0.2113, 0.0565, 0.0099], ["Si", 0.0365, 0.7209, 0.9958], ["Ge", 0.2594, 0.5098, 0.993], ["Si", 0.5186, 0.2325, 0.0083], ["Ge", 0.7311, 0.0202, 0.008], ["Si", 0.5335, 0.7435, 0.9962], ["Ge", 0.7331, 0.5159, 0.0062], ["Si", 0.9734, 0.6779, 0.7407], ["Si", 0.8087, 0.0402, 0.834], ["O", 0.5825, 0.3278, 0.814], ["O", 0.9031, 0.3046, 0.7546], ["Sc", 0.2817, 0.0924, 0.7843], ["Si", 0.1598, 0.6401, 0.5019], ["O", 0.4687, 0.3505, 0.6982], ["O", 0.5247, 0.8726, 0.8514], ["O", 0.0516, 0.6601, 0.6971], ["Si", 0.1078, 0.0493, 0.7019], ["O", 0.0118, 0.0242, 0.8998], ["O", 0.4451, 0.4916, 0.4754], ["O", 0.1029, 0.079, 0.7514], ["O", 0.4691, 0.5687, 0.653], ["O", 0.7631, 0.008, 0.8805], ["O", 0.8206, 0.981, 0.557], ["Si", 0.2551, 0.4139, 0.7626], ["Si", 0.0879, 0.3832, 0.6003], ["O", 0.4258, 0.3506, 0.6219], ["O", 0.135, 0.9736, 0.6084], ["O", 0.8516, 0.2811, 0.5532], ["O", 0.9914, 0.9729, 0.4865], ["O", 0.3084, 0.034, 0.9669], ["Si", 0.4432, 0.3137, 0.8258], ["Sc", 0.5972, 0.9144, 0.9059], ["O", 0.3994, 0.8988, 0.4498], ["Sc", 0.4566, 0.7762, 0.6676], ["Si", 0.4865, 0.8689, 0.8036], ["O", 0.8038, 0.6876, 0.6507], ["O", 0.4147, 0.3639, 0.5411], ["O", 0.9824, 0.2292, 0.9585], ["O", 0.7725, 0.9111, 0.6626], ["O", 0.7705, 0.2994, 0.8971], ["Si", 0.8239, 0.0463, 0.6805], ["Si", 0.9221, 0.385, 0.5243], ["O", 0.7159, 0.6795, 0.8185], ["O", 0.7359, 0.7729, 0.9002], ["O", 0.5943, 0.0096, 0.5911], ["O", 0.2712, 0.5562, 0.7779], ["O", 0.468, 0.1266, 0.6558], ["O", 0.2358, 0.4153, 0.7111], ["Si", 0.473, 0.2837, 0.5772], ["Si", 0.5064, 0.426, 0.6568], ["Si", 0.8648, 0.4342, 0.7366], ["Si", 0.7074, 0.4223, 0.9114], ["O", 0.4921, 0.0577, 0.915], ["O", 0.0631, 0.7135, 0.5299], ["O", 0.6261, 0.7357, 0.7041], ["O", 0.2579, 0.736, 0.482], ["Sc", 0.5708, 0.368, 0.7533], ["O", 0.8025, 0.7807, 0.4774], ["O", 0.3701, 0.9474, 0.79], ["Sc", 0.0143, 0.2132, 0.7906], ["Si", 0.4162, 0.3642, 0.9236], ["O", 0.6504, 0.4238, 0.6487], ["O", 0.193, 0.9363, 0.6868], ["O", 0.0886, 0.572, 0.4636], ["Si", 0.7812, 0.5865, 0.5567], ["O", 0.1352, 0.1345, 0.453], ["O", 0.152, 0.1662, 0.674], ["O", 0.4496, 0.3065, 0.9729], ["O", 0.0468, 0.4101, 0.5522], ["Si", 0.4595, 0.071, 0.7042], ["O", 0.1947, 0.2821, 0.6068], ["O", 0.6235, 0.6284, 0.9928], ["O", 0.8148, 0.7301, 0.5642], ["O", 0.7375, 0.2085, 0.4875], ["O", 0.9723, 0.0336, 0.6797], ["Si", 0.9813, 0.8164, 0.8226], ["Sc", 0.7837, 0.3219, 0.6181], ["O", 0.3236, 0.2321, 0.9151], ["O", 0.3814, 0.389, 0.8656], ["O", 0.5579, 0.4103, 0.9145], ["O", 0.882, 0.4455, 0.6861], ["Sc", 0.941, 0.5645, 0.6474], ["O", 0.8818, 0.9231, 0.8134], ["O", 0.7667, 0.4481, 0.9587], ["Sc", 0.0727, 0.1425, 0.6178], ["O", 0.2572, 0.0092, 0.8903], ["O", 0.1023, 0.8735, 0.8443], ["O", 0.6225, 0.1361, 0.9958], ["O", 0.9446, 0.544, 0.759], ["O", 0.1146, 0.5061, 0.6288], ["O", 0.1377, 0.6194, 0.9842], ["O", 0.6994, 0.0881, 0.804], ["Sc", 0.9229, 0.8361, 0.5191], ["O", 0.8323, 0.5094, 0.5999], ["O", 0.9601, 0.3683, 0.475], ["O", 0.5886, 0.081, 0.4497], ["Sc", 0.7201, 0.8747, 0.5945], ["Si", 0.6626, 0.031, 0.7597], ["Sc", 0.2152, 0.2781, 0.8605], ["Si", 0.1256, 0.0028, 0.868], ["O", 0.6055, 0.8992, 0.7717], ["O", 0.2482, 0.5308, 0.522], ["O", 0.63, 0.6229, 0.4519], ["O", 0.3181, 0.4688, 0.9423], ["O", 0.5075, 0.5424, 0.7536], ["O", 0.5836, 0.7765, 0.6227], ["O", 0.4662, 0.9281, 0.7009], ["O", 0.2557, 0.7541, 0.6411], ["Si", 0.2293, 0.8997, 0.637], ["Si", 0.3521, 0.0816, 0.9209], ["O", 0.9022, 0.1532, 0.8343], ["O", 0.7652, 0.9562, 0.9598], ["O", 0.6199, 0.2644, 0.5792], ["O", 0.7816, 0.0313, 0.7292], ["O", 0.1438, 0.1114, 0.832], ["Si", 0.7579, 0.7768, 0.6872], ["Si", 0.3889, 0.6301, 0.7591], ["O", 0.9753, 0.3053, 0.6224], ["O", 0.1644, 0.3305, 0.7908], ["O", 0.7246, 0.4722, 0.7484], ["O", 0.2745, 0.3189, 0.477], ["Sc", 0.6566, 0.6516, 0.7636], ["Sc", 0.8778, 0.8891, 0.9177], ["Si", 0.7753, 0.674, 0.8648], ["O", 0.3868, 0.356, 0.7779], ["O", 0.5101, 0.8186, 0.9551], ["Sc", 0.9257, 0.2161, 0.8977], ["O", 0.6372, 0.5733, 0.5636], ["O", 0.9214, 0.7226, 0.8571], ["O", 0.8435, 0.5113, 0.5193], ["O", 0.4583, 0.7271, 0.7892], ["Sc", 0.3048, 0.2706, 0.672], ["O", 0.3707, 0.9382, 0.6224], ["O", 0.5669, 0.124, 0.7362], ["Sc", 0.2185, 0.6054, 0.6752], ["Si", 0.4651, 0.0486, 0.6099], ["O", 0.0289, 0.7565, 0.7786], ["O", 0.8423, 0.7479, 0.7291], ["Sc", 0.7315, 0.1389, 0.5429], ["O", 0.3748, 0.1839, 0.8291], ["Sc", 0.6414, 0.6055, 0.6237], ["O", 0.3434, 0.6848, 0.7147], ["O", 0.9754, 0.7899, 0.958], ["O", 0.7836, 0.1573, 0.6517], ["Si", 0.3406, 0.4282, 0.5031], ["O", 0.7529, 0.5388, 0.8832], ["O", 0.4075, 0.1497, 0.5786], ["O", 0.0563, 0.3155, 0.8747], ["O", 0.3395, 0.1409, 0.7223]]}, "structure_after_r2scan": {"lattice_angstrom": [[10.99, 0.0, 0.0], [0.0, 10.99, 0.0], [0.0, 0.0, 31.706]], "sites_fractional": [["Si", 0.0294, 0.0291, 0.4387], ["Si", 0.2293, 0.2388, 0.4336], ["Si", 0.0009, 0.4805, 0.4371], ["Si", 0.2968, 0.7942, 0.4344], ["Si", 0.4938, 0.9926, 0.4203], ["Si", 0.6978, 0.1899, 0.437], ["Si", 0.5195, 0.5324, 0.4318], ["Si", 0.7348, 0.7216, 0.4346], ["Ge", 0.1204, 0.3704, 0.3884], ["Si", 0.3676, 0.1326, 0.3876], ["Ge", 0.1268, 0.8773, 0.3943], ["Si", 0.3804, 0.6382, 0.3893], ["Ge", 0.6179, 0.3645, 0.3957], ["Si", 0.8722, 0.1215, 0.3952], ["Ge", 0.6324, 0.8614, 0.3873], ["Si", 0.8749, 0.6109, 0.3934], ["Si", 0.9915, 0.2447, 0.3475], ["Ge", 0.2463, 0.9998, 0.3461], ["Si", 0.9989, 0.7455, 0.3504], ["Ge", 0.2521, 0.504, 0.3479], ["Si", 0.4973, 0.2518, 0.3467], ["Ge", 0.7554, 0.9999, 0.347], ["Si", 0.5009, 0.7496, 0.344], ["Ge", 0.7474, 0.4924, 0.3486], ["Si", 0.1236, 0.1264, 0.3033], ["Si", 0.3764, 0.3736, 0.3033], ["Si", 0.1236, 0.6264, 0.3033], ["Si", 0.3764, 0.8736, 0.3033], ["Si", 0.6236, 0.1264, 0.3033], ["Si", 0.8764, 0.3736, 0.3033], ["Si", 0.6236, 0.6264, 0.3033], ["Si", 0.8764, 0.8736, 0.3033], ["Si", 0.9986, 0.0014, 0.2609], ["Si", 0.2514, 0.2486, 0.2609], ["Si", 0.9986, 0.5014, 0.2609], ["Si", 0.2514, 0.7486, 0.2609], ["Si", 0.4986, 0.0014, 0.2609], ["Si", 0.7514, 0.2486, 0.2609], ["Si", 0.4986, 0.5014, 0.2609], ["Si", 0.7514, 0.7486, 0.2609], ["Ge", 0.1236, 0.3736, 0.2176], ["Si", 0.3764, 0.1264, 0.2176], ["Ge", 0.1236, 0.8736, 0.2176], ["Si", 0.3764, 0.6264, 0.2176], ["Ge", 0.6236, 0.3736, 0.2176], ["Si", 0.8764, 0.1264, 0.2176], ["Ge", 0.6236, 0.8736, 0.2176], ["Si", 0.8764, 0.6264, 0.2176], ["Si", 0.9986, 0.2486, 0.1733], ["Ge", 0.2514, 0.0014, 0.1733], ["Si", 0.9986, 0.7486, 0.1733], ["Ge", 0.2514, 0.5014, 0.1733], ["Si", 0.4986, 0.2486, 0.1733], ["Ge", 0.7514, 0.0014, 0.1733], ["Si", 0.4986, 0.7486, 0.1733], ["Ge", 0.7514, 0.5014, 0.1733], ["Si", 0.1236, 0.1264, 0.13], ["Si", 0.3764, 0.3736, 0.13], ["Si", 0.1236, 0.6264, 0.13], ["Si", 0.3764, 0.8736, 0.13], ["Si", 0.6236, 0.1264, 0.13], ["Si", 0.8764, 0.3736, 0.13], ["Si", 0.6236, 0.6264, 0.13], ["Si", 0.8764, 0.8736, 0.13], ["Si", 0.9988, 0.9957, 0.0873], ["Si", 0.2487, 0.2574, 0.0893], ["Si", 0.0008, 0.4991, 0.0853], ["Si", 0.2528, 0.7505, 0.0856], ["Si", 0.496, 1.0, 0.0897], ["Si", 0.7543, 0.25, 0.0881], ["Si", 0.4939, 0.5065, 0.0872], ["Si", 0.7554, 0.7481, 0.087], ["Ge", 0.1287, 0.3731, 0.0397], ["Si", 0.374, 0.1316, 0.0505], ["Ge", 0.1244, 0.8728, 0.0414], ["Si", 0.3828, 0.6368, 0.0395], ["Ge", 0.6219, 0.3758, 0.048], ["Si", 0.883, 0.1286, 0.0446], ["Ge", 0.6189, 0.8723, 0.0475], ["Si", 0.8848, 0.63, 0.0415], ["Si", 0.038, 0.2092, 0.0007], ["Ge", 0.208, 0.0579, 0.0094], ["Si", 0.0304, 0.7249, 0.9948], ["Ge", 0.2496, 0.5169, 0.9938], ["Si", 0.5144, 0.2329, 0.007], ["Ge", 0.7243, 0.0235, 0.0067], ["Si", 0.5274, 0.7455, 0.9953], ["Ge", 0.7269, 0.522, 0.0038], ["Si", 0.9622, 0.6913, 0.7389], ["Si", 0.793, 0.0412, 0.8332], ["O", 0.568, 0.3415, 0.8135], ["O", 0.8796, 0.3227, 0.7589], ["Sc", 0.2602, 0.1077, 0.7834], ["Si", 0.1546, 0.6461, 0.4984], ["O", 0.4641, 0.3626, 0.6977], ["O", 0.5172, 0.8834, 0.8498], ["O", 0.038, 0.6712, 0.6948], ["Si", 0.0976, 0.0614, 0.7023], ["O", 0.9991, 0.0306, 0.8983], ["O", 0.4403, 0.4905, 0.472], ["O", 0.0918, 0.088, 0.7511], ["O", 0.4594, 0.5795, 0.6507], ["O", 0.748, 0.0054, 0.8789], ["O", 0.8064, 0.988, 0.5517], ["Si", 0.2443, 0.4293, 0.7607], ["Si", 0.0804, 0.395, 0.5993], ["O", 0.4187, 0.3614, 0.621], ["O", 0.122, 0.9878, 0.6064], ["O", 0.8468, 0.2907, 0.5504], ["O", 0.9865, 0.9716, 0.4821], ["O", 0.2953, 0.0352, 0.9636], ["Si", 0.428, 0.3315, 0.8252], ["Sc", 0.5873, 0.9202, 0.9066], ["O", 0.399, 0.9005, 0.4457], ["Sc", 0.4465, 0.7875, 0.6647], ["Si", 0.4736, 0.8849, 0.803], ["O", 0.7928, 0.6924, 0.6483], ["O", 0.4073, 0.3727, 0.5398], ["O", 0.998, 0.2389, 0.9535], ["O", 0.769, 0.9179, 0.6579], ["O", 0.7584, 0.3037, 0.8948], ["Si", 0.8154, 0.0529, 0.6776], ["Si", 0.9183, 0.3958, 0.5229], ["O", 0.703, 0.6892, 0.8168], ["O", 0.728, 0.7743, 0.8987], ["O", 0.5835, 0.0214, 0.5904], ["O", 0.253, 0.5735, 0.7741], ["O", 0.4541, 0.137, 0.655], ["O", 0.2291, 0.4297, 0.7086], ["Si", 0.4651, 0.2946, 0.5767], ["Si", 0.4982, 0.4377, 0.6563], ["Si", 0.8484, 0.4491, 0.7374], ["Si", 0.6971, 0.4284, 0.9095], ["O", 0.4808, 0.0649, 0.9112], ["O", 0.0549, 0.7176, 0.5252], ["O", 0.6155, 0.7511, 0.6994], ["O", 0.2546, 0.7424, 0.4796], ["Sc", 0.5592, 0.393, 0.7541], ["O", 0.7975, 0.7846, 0.4741], ["O", 0.3681, 0.9737, 0.7869], ["Sc", 0.9943, 0.2515, 0.801], ["Si", 0.4076, 0.371, 0.9245], ["O", 0.6409, 0.4352, 0.6455], ["O", 0.182, 0.95, 0.6847], ["O", 0.0889, 0.5829, 0.4575], ["Si", 0.775, 0.5936, 0.5551], ["O", 0.1336, 0.1336, 0.4485], ["O", 0.1407, 0.1797, 0.6742], ["O", 0.4459, 0.3059, 0.9707], ["O", 0.0427, 0.4205, 0.5504], ["Si", 0.4451, 0.0802, 0.7039], ["O", 0.1843, 0.2921, 0.6066], ["O", 0.6197, 0.6335, 0.9872], ["O", 0.8053, 0.7381, 0.5616], ["O", 0.7315, 0.2152, 0.485], ["O", 0.9638, 0.0455, 0.6778], ["Si", 0.97, 0.8255, 0.8206], ["Sc", 0.7744, 0.332, 0.6169], ["O", 0.3134, 0.239, 0.9136], ["O", 0.3644, 0.4031, 0.8649], ["O", 0.5473, 0.4173, 0.9118], ["O", 0.8688, 0.4487, 0.6863], ["Sc", 0.9298, 0.5679, 0.648], ["O", 0.8665, 0.9274, 0.8104], ["O", 0.7601, 0.4546, 0.9555], ["Sc", 0.0583, 0.1546, 0.6196], ["O", 0.2479, 0.018, 0.8867], ["O", 0.0906, 0.8854, 0.8414], ["O", 0.6173, 0.1385, 0.9914], ["O", 0.9346, 0.5578, 0.757], ["O", 0.1044, 0.5195, 0.6267], ["O", 0.1316, 0.6248, 0.9805], ["O", 0.6872, 0.0903, 0.8017], ["Sc", 0.9135, 0.8419, 0.5171], ["O", 0.8266, 0.5169, 0.5976], ["O", 0.958, 0.3785, 0.4732], ["O", 0.5899, 0.085, 0.4443], ["Sc", 0.7072, 0.8856, 0.5916], ["Si", 0.6513, 0.0344, 0.7575], ["Sc", 0.2049, 0.2882, 0.8619], ["Si", 0.1133, 0.0123, 0.8669], ["O", 0.5943, 0.9007, 0.7688], ["O", 0.2409, 0.5345, 0.517], ["O", 0.626, 0.6254, 0.4478], ["O", 0.3085, 0.4727, 0.9427], ["O", 0.4932, 0.5667, 0.7509], ["O", 0.5715, 0.7857, 0.6178], ["O", 0.4492, 0.9377, 0.6976], ["O", 0.24, 0.7669, 0.6378], ["Si", 0.2167, 0.9135, 0.6352], ["Si", 0.3415, 0.0869, 0.9193], ["O", 0.8841, 0.1543, 0.8354], ["O", 0.7531, 0.9597, 0.9575], ["O", 0.6125, 0.2765, 0.5768], ["O", 0.7669, 0.0352, 0.7252], ["O", 0.1287, 0.1245, 0.832], ["Si", 0.7497, 0.786, 0.6839], ["Si", 0.3715, 0.6492, 0.7572], ["O", 0.9649, 0.3208, 0.6207], ["O", 0.1562, 0.3421, 0.787], ["O", 0.7098, 0.499, 0.7455], ["O", 0.2733, 0.319, 0.4744], ["Sc", 0.6389, 0.6797, 0.7622], ["Sc", 0.8678, 0.8909, 0.9179], ["Si", 0.7657, 0.6781, 0.8628], ["O", 0.3777, 0.3792, 0.7769], ["O", 0.5024, 0.8245, 0.9546], ["Sc", 0.9134, 0.2228, 0.8974], ["O", 0.6309, 0.5783, 0.5606], ["O", 0.9116, 0.7261, 0.8532], ["O", 0.8391, 0.5213, 0.517], ["O", 0.4325, 0.7467, 0.7884], ["Sc", 0.2945, 0.2825, 0.6724], ["O", 0.3575, 0.9499, 0.619], ["O", 0.5564, 0.1273, 0.7341], ["Sc", 0.2063, 0.6201, 0.6732], ["Si", 0.4536, 0.0603, 0.6093], ["O", 0.0199, 0.7713, 0.7758], ["O", 0.8322, 0.7612, 0.7262], ["Sc", 0.7251, 0.151, 0.5414], ["O", 0.3533, 0.2051, 0.8268], ["Sc", 0.6297, 0.6155, 0.6206], ["O", 0.3305, 0.7006, 0.7115], ["O", 0.9705, 0.7924, 0.9557], ["O", 0.7787, 0.1615, 0.6466], ["Si", 0.3354, 0.4312, 0.5007], ["O", 0.7437, 0.5403, 0.8789], ["O", 0.3997, 0.1612, 0.5769], ["O", 0.0312, 0.3221, 0.8613], ["O", 0.3277, 0.1551, 0.7213]]}, "definitions": "The barrier for holes is the channel's valence edge less the insulator's, and that for electrons is the insulator's conduction edge less the channel's. By our own rule, the glass's valence edge passes over one filled level for every 20 anions, which in oxides usually puts it 0.2 to 0.7 eV under the highest, and with nitrogen can put it further. Its conduction edge passes over up to as many empty levels that are spread over fewer than ten atoms.", "run_times": ["r²SCAN and HSE06 on the channel's crystal in our DFT code (8 atoms): 120 s on 16 vCPUs (Intel Xeon).", "melt, quench and vibrations of the glass with PET-MAD, 6 runs (112 atoms): 978 to 3,005 s each on 4 vCPUs (AMD EPYC, Intel Xeon).", "r²SCAN relaxation of the glass in our DFT code, 6 runs (112 atoms): 117 to 459 s each on 16 vCPUs (AMD EPYC).", "levels of the glass in our DFT code, once with HSE06 and twice with dielectric-dependent PBE0, 6 runs (112 atoms): 226 to 379 s each on 16 vCPUs (AMD EPYC, Intel Xeon).", "melt and quench of the insulator on the channel with PET-MAD, 10 runs (230 atoms): 739 to 1,577 s each on 16 vCPUs (AMD EPYC, Intel Xeon).", "r²SCAN relaxation of the stack in our DFT code, 10 runs (230 atoms): 139 to 426 s each on 16 vCPUs (AMD EPYC, Intel Xeon)."]}